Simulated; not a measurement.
{"formula": "Ag2AlF5", "space_group": "Cmcm", "property": "band gap", "method": {"name": "HSE06, without phonons or spin–orbit coupling, but for the values that name the coupling", "program": "dft", "known_error": "In our tests on 80 compounds of Cu or Ag, HSE06 missed the measured gap by 0.35 eV on average, and was usually too narrow."}, "notes": ["Coordinates of k are in the reciprocal axes of the conventional cell."], "caution": "The crystal's structure or ground state is in some doubt; see the notes after the results.", "structure": {"cell": {"a": 3.657, "b": 12.526, "c": 9.961}, "sites": [["Ag", "8f", 0, 0.1293, 0.102], ["Al", "4c", 0, 0.85, 0.25], ["F", "4c", 0, 0.344, 0.25], ["F", "8f", 0, 0.0509, 0.6224], ["F", "8f", 0, 0.2523, 0.6213]], "relaxed_in": "r²SCAN", "starting_structure": "a calculated one from the Alexandria database"}, "values": {"band_gap_eV": 3.4, "gap_type": "indirect", "valence_top_at": "zone-boundary point k = (0.5, 0.5, 0)", "conduction_bottom_at": "Γ", "least_direct_gap_eV": 3.48, "least_direct_gap_at": "Γ", "band_gap_with_spin_orbit_eV": 3.36}, "ground_state": {"method": "r²SCAN", "program": "dft", "energy_above_hull_meV_per_atom": 46, "band_gap_eV": 1.95, "magnetic_order": "none"}, "notes_on_the_results": {"notes": ["The gap with spin–orbit coupling is HSE06's, less the 0.04 eV that the coupling takes from the gap in r²SCAN on this structure.", "The remaining notes are on the crystal's structure and ground state.", "The crystal lies 46 meV per atom above another structure of this formula, one from Alexandria in space group Immm."]}, "run_times": {"this_property": ["HSE06 single point with band energies (16 atoms, 60 k-points, bands at 4 k-points): 20 s on 16 vCPUs (AMD EPYC).", "r²SCAN+SOC single point with band energies (16 atoms, 40 k-points, with a search for the band edges over many further k-points): 16 s on 16 vCPUs (AMD EPYC).", "Together these used 9.6 vCPU-minutes.", "Of these, the runs added for a study of the band edges with spin–orbit coupling (methods run: r²SCAN+SOC) used 4.3 vCPU-minutes.", "A calculation may also rest on runs that weren't added for it."]}}